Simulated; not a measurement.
{"formula": "AgScSe2", "space_group": "P-3m1", "property": "point defect", "of": {"defect": "Se vacancy"}, "method": {"name": "r²SCAN supercell at one k-point, searched from several starting structures in PBEsol, corrected for its size, and set against HSE06's band edges", "program": "VASP 6.6.1, with our DFT code for the band edges and the permittivity, and pydefect 0.10.1 for the correction", "known_error": "Seven anion vacancies' levels were 0.6 eV from measured ones on average; formation energies were 0.5 eV off for Schottky and Frenkel pairs, nearly all in halides, and a like calculation of neutral oxygen vacancies was 0.8 eV off."}, "notes": ["Charges from +2 to 0 were calculated, in a supercell of 48 atoms whose images lie 10.2 Å apart. There, at one mean-value k-point, away from Γ, VASP relaxed seven defect structures with PBEsol, and then, with r²SCAN, the best at each charge that the defect held. A relaxation stops, often at its first step in the second functional, once it is predicted to gain under 4 meV more in the first or 8 meV in the second, and that gain is counted. One that runs out of steps may have up to 50 meV left. The size correction (after Kumagai and Oba) uses a static permittivity of 16 to 27 by axis.", "The remaining notes are on the crystal's structure and ground state.", "r²SCAN puts Cu's and Ag's filled d levels too high, so such a compound's gap is typically 0.6 to 1.1 eV too narrow, and can close."], "caution": "Some of these results are doubtful; see the notes after them.", "values": {"host_band_gap_eV": 1.52, "stable_charges": [2, 0], "further_charges_may_be_stable": true, "transition_levels": [{"charges": "+2/0", "above_valence_band_eV": 0.43, "below_conduction_band_eV": 1.09}], "formation_energy_with_fermi_level_at_valence_band_top_eV": {"+2": 1.34, "+1": 1.94, "0": 2.2}, "formation_energy_with_fermi_level_in_mid_gap_eV": 2.2, "growth_for_these_energies": {"favours_the_defect": "most", "chemical_potentials_from_elements_at_0_K_eV": {"Se": -0.4}, "in_equilibrium_with": ["elemental Ag", "solid Sc₂Se₃ from the Materials Project"]}, "opposite_growth": {"chemical_potentials_from_elements_at_0_K_eV": {"Se": -0.04}, "in_equilibrium_with": ["solid Sc₂Se₃ from the Materials Project", "solid AgSe₂ (structure by analogy)"], "adds_to_formation_energy_eV": 0.36}, "capture_of_a_carrier": {"charge_before": 2, "captures": "electron", "zero_phonon_line_eV": 0.92, "relaxation_energy_eV": 0.58, "mean_phonon_energy_meV": 8, "huang_rhys_factor": 73.8, "classical_barrier_to_nonradiative_capture_eV": 0.05, "emission_peak_if_radiative_eV": null, "emission_width_at_300_K_eV": null}}, "structure": {"cell": {"a": 3.896, "c": 6.627}, "sites": [["Ag", "1a", 0, 0, 0], ["Sc", "1b", 0, 0, 0.5], ["Se", "2d", "1/3", "2/3", 0.2683]], "relaxed_in": "r²SCAN", "starting_structure": "a calculated one from the Materials Project"}, "ground_state": {"method": "r²SCAN", "program": "our DFT code", "energy_above_hull_meV_per_atom": 0, "magnetic_order": "none"}, "notes_on_the_results": {"notes": ["Aligned by the mean electrostatic potential, HSE06's valence-band top lies 0.27 eV below r²SCAN's, and its conduction-band bottom 0.26 eV above r²SCAN's, whose gap is 0.98 eV with the supercell's settings. Unless it is said below, a deep level stays put while those edges move, so its depth changes by that edge's shift.", "The level (+2/0) takes more than one electron at once (negative U), and there the charge +1 lies 0.17 eV higher.", "At a charge of +2, its 3 nearest Sc (at first 2.72 Å away) move about 0.25 Å outwards, and its 3 nearest Ag (at first 2.87 Å away) move about 0.05 Å outwards. At a charge of 0, its 3 nearest Sc (at first 2.72 Å away) move about 0.2 Å outwards, and its 3 nearest Ag (at first 2.87 Å away) move about 0.9 Å inwards.", "At a charge of +2 the defect can capture an electron from the conduction-band bottom, which frees 0.92 eV. The atoms then move, by 13.5 amu^½ Å in mass-weighted distance, and give 0.58 eV to phonons, so the emission peaks at 0.34 eV. Of that relaxation, 0.07 eV is the correction for the cell's size, mostly for the ions' polarisation beyond it. The motion and its forces are only those within the cell. By the forces that set off that motion, the phonons' mean energy is 8 meV, and so the Huang–Rhys factor is 74. That makes the band 0.16 eV wide at half its height in the cold, and 0.41 eV at 300 K. The two states' parabolas cross 0.05 eV up, which is the classical barrier to capture without light. Any error in HSE06's gap passes into these energies. This capture is at the level (+2/+1), 0.59 eV above the valence-band top and 0.92 eV below the conduction-band bottom. That isn't among the levels above, since the state at a charge of +1 misses being stable by 0.17 eV where it comes nearest. In that state, with one unpaired electron and 49% of the atoms' spin on three Ag and three Sc, its 3 nearest Sc (at first 2.72 Å away) move about 0.25 Å outwards, and its 3 nearest Ag (at first 2.87 Å away) move about 0.7 Å inwards. Stiff modes rule the phonons' mean energy, so the Huang–Rhys factor is a lower bound. By these energies so much of what the capture frees goes to phonons that it would hardly give light, so its peak and width are only for information. In our tests in GaN, this method's emission peaks were 0.15 to 0.9 eV too low.", "No run was made at a negative charge, since the search stops where PBEsol shows no level of the defect's own for more electrons, so such a state isn't ruled out."]}, "run_times": {"this_property": ["Our DFT code, r²SCAN single point (4 atoms, 144 k-points): 5 s on 4 vCPUs (AMD EPYC).", "Our DFT code, HSE06 single point with band energies (4 atoms, 196 k-points, bands at 3 k-points): 34 s on 16 vCPUs (AMD EPYC).", "Our DFT code, r²SCAN single point with band energies (4 atoms, 243 k-points, bands at 4 k-points): 5 s on 4 vCPUs (AMD EPYC).", "Our DFT code, r²SCAN DFPT Γ-point phonons, permittivity and Born charges with their ground state (4 atoms, 196 k-points, 405-point k-mesh for the density and further k-points of its own for the field's response): 72 s on 4 vCPUs (AMD EPYC).", "pydefect, finite-size charge corrections, 9 runs: 2 to 3 s each on 4 vCPUs, summing to 19 s.", "Its runs, timed or not, include those on the perfect crystal, and any on an element, but not those behind its hull of competing phases."]}}